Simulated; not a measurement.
{"formula": "Ti4Mo2Zn3C3", "space_group": "C2/c", "property": "electric field gradients and quadrupole couplings", "method": {"name": "r²SCAN", "program": "dft", "known_error": "In our tests on 74 crystals, 83 quadrupole couplings of various elements lay typically 10% from the measured ones, and within 25% four times in five, though small ones can be far off."}, "notes": ["The gradients are for atoms at rest. Vzz is the tensor's principal value of largest size. A coupling is the size of eQVzz/h, for the isotope's tabulated quadrupole moment Q (Stone, IAEA, INDC(NDS)-0833, 2021). A site's number counts its element's sites in the structure's order."], "caution": "Some of these results are doubtful; see the notes after them.", "structure": {"cell": {"a": 9.126, "b": 5.284, "c": 13.714, "beta": 102.73}, "sites": [["Ti", "8f", 0.1127, 0.079, 0.0897], ["Ti", "8f", 0.2184, 0.0858, 0.4102], ["Mo", "8f", 0.0595, 0.4147, 0.9206], ["Zn", "4e", 0, 0.8784, 0.25], ["Zn", "8f", 0.1479, 0.4346, 0.2489], ["C", "4c", 0.25, 0.25, 0], ["C", "8f", 0.0848, 0.2451, 0.5001]], "relaxed_in": "r²SCAN", "starting_structure": "a calculated one from the Open Quantum Materials Database"}, "values": {"sites": {"Ti1": {"Vzz_1e21_V_per_m2": 2.23, "asymmetry": 0.27, "isotope": "49Ti", "quadrupole_coupling_size_MHz": 13.3, "highest_NQR_line_MHz": 2.83}, "Ti2": {"Vzz_1e21_V_per_m2": 2.21, "asymmetry": 0.34, "isotope": "49Ti", "quadrupole_coupling_size_MHz": 13.2, "highest_NQR_line_MHz": 2.8}, "Mo": {"Vzz_1e21_V_per_m2": -1.37, "asymmetry": 0.54, "isotope": "95Mo", "quadrupole_coupling_size_MHz": 0.729, "highest_NQR_line_MHz": 0.208}, "Zn1": {"Vzz_1e21_V_per_m2": -8.99, "asymmetry": 0.53, "Vzz_axis": "at 90° to its shortest bond (to Zn)", "isotope": "67Zn", "quadrupole_coupling_size_MHz": 26.5, "highest_NQR_line_MHz": 7.58}, "Zn2": {"Vzz_1e21_V_per_m2": -8.82, "asymmetry": 0.51, "Vzz_axis": "at 89° to its shortest bond (to Zn)", "isotope": "67Zn", "quadrupole_coupling_size_MHz": 26.0, "highest_NQR_line_MHz": 7.45}, "C1": {"Vzz_1e21_V_per_m2": -0.74, "asymmetry": 0.65}, "C2": {"Vzz_1e21_V_per_m2": 0.25, "asymmetry": 0.81}}}, "ground_state": {"method": "r²SCAN", "program": "dft", "energy_above_hull_meV_per_atom": 103, "magnetic_order": "none"}, "notes_on_the_results": {"notes": ["At Ti1, Ti2, Mo, C1 and C2, a coarser mesh of k-points may change the gradient by up to a quarter, or by 0.04 × 10²¹ V/m² where it is small.", "Where the asymmetry is near 1, Vzz's sign and axis say little."]}, "run_times": {"this_property": ["r²SCAN single point with electric field gradients, 2 runs (24 atoms): 37 s (300 k-points) and 55 s (576 k-points) on 16 vCPUs (Intel Xeon)."]}}